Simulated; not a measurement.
{"formula": "YAuSe2", "space_group": "Pmn2_1", "property": "electric field gradients and quadrupole couplings", "method": {"name": "r²SCAN+rVV10", "program": "dft", "known_error": "These runs use's own PAW data, which differ from the ground state's."}, "notes": ["The gradients are for atoms at rest. Vzz is the tensor's principal value of largest size. A coupling is the size of eQVzz/h, for the isotope's tabulated quadrupole moment Q (Stone, IAEA, INDC(NDS)-0833, 2021). A site's number counts its element's sites in the structure's order.", "Spin–orbit coupling is left out, which can move the gradients at and beside Au. In our tests it moved some heavy elements' by next to nothing, and Bi's in Bi₂Se₃ by over half.", "The remaining notes are on the crystal's structure and ground state.", "The gap in r²SCAN+rVV10 is typically 20 to 30% too narrow, by our tests.", "With spin–orbit coupling a gap in r²SCAN+rVV10 is usually too narrow, so it needn't be nearer the real one than the gap without."], "structure": {"cell": {"a": 4.243, "b": 7.33, "c": 6.412}, "sites": [["Y", "2a", 0, 0.2481, 0], ["Au", "2a", 0, 0.7626, 0.058], ["Se", "2a", 0, 0.5361, 0.3348], ["Se", "2a", 0, 0.9348, 0.7292]], "relaxed_in": "r²SCAN+rVV10", "starting_structure": "a calculated one from the Alexandria database"}, "values": {"sites": {"Y": {"Vzz_1e21_V_per_m2": 3.56, "asymmetry": 0.08}, "Au": {"Vzz_1e21_V_per_m2": -42.3, "asymmetry": 0.07, "Vzz_axis": "towards a neighbouring Se", "isotope": "197Au", "quadrupole_coupling_size_MHz": 559, "highest_NQR_line_MHz": 280}, "Se1": {"Vzz_1e21_V_per_m2": 21.9, "asymmetry": 0.23}, "Se2": {"Vzz_1e21_V_per_m2": 15.5, "asymmetry": 0.15}}}, "ground_state": {"method": "r²SCAN+rVV10", "program": "dft", "energy_above_hull_meV_per_atom": 68, "magnetic_order": "none"}, "notes_on_the_results": {"notes": ["Among the atoms of Au, Vzz lies along 2 different directions.", "By Löwdin's projections in the DFT code, Au's d orbitals hold 9.71 electrons, and dxy + dx²−y² − (dxz + dyz)/2 − dz² is +0.17, with z along the axis of Vzz. These counts move charge from anions to cations, so they compare only between sites with like neighbours, and to about 0.03 electron. A positive imbalance makes Vzz more positive, but uneven p orbitals, which aren't counted, often outweigh it.", "The gradient at Au is less sure than the known error says. Those of linear gold(I) were 11 to 38% too small, and those of square-planar gold(III) up to 1.9 mm/s off, most of all where the measured one is near zero."]}, "run_times": {"this_property": ["r²SCAN+rVV10 single point with electric field gradients (8 atoms, 200 k-points): 26 s on 4 vCPUs (Intel Xeon).", "r²SCAN+rVV10 single point (8 atoms, 200 k-points): 31 s on 4 vCPUs (AMD EPYC).", "Together these used 3.8 vCPU-minutes."]}}